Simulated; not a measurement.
{"formula": "VCl5", "space_group": "P-1", "property": "relaxed structure and formation energy", "method": {"name": "r²SCAN+rVV10", "program": "dft", "known_error": "On crystals of molecules or chains in our tests, it missed measured formation enthalpies by 0.07 eV per atom and volumes by 3% on average. Its competing phases and elements may have used any of our builds. Put on one zero, their energies agreed within 0.13 meV per atom in nine of ten, but about one magnetic run in fifty ended in another state."}, "notes": ["The hull is built from a list of measured and predicted phases of these elements, in the same method. Most of those were relaxed by a learned potential and then loosely by DFT, which in a few left the potential's cell as it was.", "In our tests the cohesive energies of 22 transition metals missed by 0.4 eV per atom on average, and a compound carries its elements' errors in proportion.", "The cohesive energy is relative to free atoms, and not to free molecules.", "A label such as Cl1 counts that element's sites, in the structure's order.", "The formation energy is relative to bcc V and Cl₂ molecules.", "Another structure of this formula may hold other molecules, as an isomer does, and then isn't a form of the same compound."], "caution": "Some of these results are doubtful; see the notes after them.", "values": {"formation_energy_eV_per_atom": -1.276, "energy_above_hull_meV_per_atom": 0, "cohesive_energy_eV_per_atom": 3.19, "band_gap_eV": 1.15, "gap_is_direct": false, "least_direct_gap_eV": 1.22, "density_g_per_cm3": 2.69, "volume_Å3_per_atom": 23.5, "magnetic_order": "none", "dimensions_of_bonding": 0, "is_polar": false, "nearest_neighbours_Å": {"V–Cl": 2.15}, "neighbours": {"V": "6 Cl at 2.15 to 2.48 Å [VCl₆ octahedron, uneven bonds, angles 78 to 103°]", "Cl1": "1 V at 2.15 Å", "Cl2": "1 V at 2.19 Å", "Cl3": "2 V at 2.47 and 2.48 Å (102° apart)", "Cl4": "1 V at 2.21 Å", "Cl5": "1 V at 2.15 Å"}, "shortest_distances_of_other_pairs_Å": {"V–V": 3.83}, "lowest_mixture_of_other_formulas": [{"formula": "V2Cl9", "space_group": "P6_3/mcm", "share_of_atoms": 0.917, "formation_energy_eV_per_atom": -1.367, "structure_is_from": "our own calculations"}, {"formula": "Cl2", "space_group": "Cmce", "share_of_atoms": 0.083, "formation_energy_eV_per_atom": -0.207, "structure_is_from": "the Materials Project"}], "energy_above_that_mixture_meV_per_atom": -6}, "structure": {"cell": {"a": 5.955, "b": 6.464, "c": 8.776, "alpha": 108.9, "beta": 90.97, "gamma": 116.07}, "sites": [["V", "2i", 0.1074, 0.2239, 0.224], ["Cl", "2i", 0.0738, 0.8161, 0.5698], ["Cl", "2i", 0.1192, 0.6221, 0.8503], ["Cl", "2i", 0.2409, 0.1839, 0.956], ["Cl", "2i", 0.3043, 0.0117, 0.2485], ["Cl", "2i", 0.4436, 0.5756, 0.3306]], "relaxed_in": "r²SCAN+rVV10", "before_relaxation": {"source": "a calculated one from the Materials Project", "space_group": "P-1", "cell": {"a": 6.124, "b": 6.633, "c": 8.949, "alpha": 109.17, "beta": 90.85, "gamma": 116.18}, "sites": [["V", "2i", 0.1057, 0.2214, 0.2218], ["Cl", "2i", 0.0724, 0.8184, 0.5759], ["Cl", "2i", 0.1151, 0.6282, 0.8503], ["Cl", "2i", 0.2333, 0.1792, 0.9572], ["Cl", "2i", 0.2986, 0.0167, 0.2469], ["Cl", "2i", 0.433, 0.5667, 0.3271]]}}, "notes_on_the_results": {"notes": ["DFT reaches this structure both by itself and after a learned potential has taken the relaxation's first steps. No distortion of lower symmetry was looked for, except any that an order of spins or orbitals brings, so the crystal may be unstable against one.", "Through its 6 Cl, V shares an edge with 1 V.", "The strongest bonds, judged by their lengths, form separate V₂Cl₁₀ groups, and the shortest contact between those is Cl–Cl at 3.41 Å.", "Another structure of this formula, one from Alexandria in space group P6_3/mmc, lies 21 meV per atom above the crystal.", "Not all of this formula's structures in our list were calculated, and another may lie nearer to the crystal in energy than the one that is 21 meV per atom higher.", "No moments survive from a start with parallel spins.", "The band gap is indirect, from a point near k = (0.16, −0.15, 0.04) to the zone-boundary point k = (0.5, 0, −0.5). The least direct gap lies at the zone-boundary point k = (0.5, 0, −0.5). Here k is in the reciprocal axes of the conventional cell.", "In our tests on crystals of molecules, so narrow a gap in r²SCAN+rVV10 was typically 25 to 40% narrower than HSE06's."]}, "run_times": {"relaxation_and_ground_state": ["r²SCAN+rVV10 single point, 2 runs (12 atoms, spin-polarised): 8 s (32 k-points) and 8 s (48 k-points) on 16 vCPUs (AMD EPYC).", "r²SCAN+rVV10 relaxation, 5 runs (12 atoms): from 7 s (48 k-points, 2 steps) to 13 s (160 k-points, 2 steps) on 16 vCPUs (AMD EPYC), summing to 51 s.", "r²SCAN+rVV10 single point with band energies, 3 runs (12 atoms, 48 k-points): from 5 s (bands at 15 k-points) to 9 s (bands at 146 k-points) on 16 vCPUs (AMD EPYC), summing to 21 s.", "Together these used 23 vCPU-minutes."]}}